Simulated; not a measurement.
{"formula": "CuCdF6", "space_group": "R-3", "property": "electric field gradients and quadrupole couplings", "method": {"name": "r²SCAN", "program": "dft", "known_error": "In our tests on 74 crystals, none a known magnet or with a U, 83 quadrupole couplings lay typically 10% from the measured ones, but small ones can be far off, and in four salts with nearly degenerate d orbitals Fe's Mössbauer splittings were mostly 1.6 to 3 times too large."}, "notes": ["The gradients are for atoms at rest. Vzz is the tensor's principal value of largest size. A coupling is the size of eQVzz/h, for the isotope's tabulated quadrupole moment Q (Stone, IAEA, INDC(NDS)-0833, 2021).", "The remaining notes are on the crystal's structure and ground state.", "Without a U, r²SCAN can turn an insulating oxide or halide with moments into a metal.", "r²SCAN can give a metal moments that are too large, or that the real one lacks, and can choose the wrong order."], "caution": "Some of these results are doubtful; see the notes after them.", "values": {"sites": {"Cu": {"Vzz_1e21_V_per_m2": -8.06, "asymmetry": 0.03, "Vzz_axis": "towards a neighbouring F", "isotope": "63Cu", "quadrupole_coupling_size_MHz": 42.9, "highest_NQR_line_MHz": 21.4}, "Cd": {"Vzz_1e21_V_per_m2": -4.57, "asymmetry": 0.26}, "F": {"Vzz_1e21_V_per_m2": 24.2, "asymmetry": 0.18}}}, "structure": {"cell": {"a": 5.04, "c": 13.968}, "sites": [["Cu", "3a", 0, 0, 0], ["Cd", "3b", 0, 0, 0.5], ["F", "18f", -0.0032, 0.2933, 0.076]], "relaxed_in": "r²SCAN", "starting_structure": "a calculated one from the Alexandria database"}, "ground_state": {"method": "r²SCAN", "program": "dft", "energy_above_hull_meV_per_atom": 53, "magnetic_order": "ferromagnetic"}, "notes_on_the_results": {"notes": ["By Löwdin's projections, Cu's d orbitals hold 8.71 electrons, and dxy + dx²−y² − (dxz + dyz)/2 − dz² is −0.20, with z along the axis of Vzz. These counts move charge from anions to cations, so they compare only between sites with like neighbours, and to about 0.03 electron. A positive imbalance makes Vzz more positive, but uneven p orbitals, which aren't counted, often outweigh it.", "At Cd and F, a coarser mesh of k-points may change the gradient by up to a quarter, or by 0.04 × 10²¹ V/m² where it is small.", "The gradients are those of the magnetic state, whose order, uneven filling of the orbitals or slight distortion can give a site a gradient or an asymmetry that the structure's symmetry forbids. Where it makes a site's atoms differ, the largest is given. Vzz runs from +19.0 to +24.2 at F. An NQR line leaves out the hyperfine field of that order, which would split it.", "The remaining notes are on the crystal's structure and ground state.", "A distortion to a lower symmetry strains the crystal by up to 2.2% and shifts atoms by up to 0.03 Å, which is averaged out in the structure that is given."]}, "run_times": {"this_property": ["r²SCAN single point with electric field gradients, 2 runs (16 atoms, spin-polarised): 99 s (924 k-points) and 3.0 min (420 k-points) on 16 vCPUs.", "r²SCAN single point (16 atoms, 420 k-points, spin-polarised): 2.9 min on 16 vCPUs (Intel Xeon).", "Together these used 2.0 vCPU-hours."]}}